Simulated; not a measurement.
{"formula": "LiF", "space_group": "Fm-3m", "property": "spin–orbit splittings at the band edges", "method": {"name": "r²SCAN with spin–orbit coupling", "program": "dft", "known_error": "In our tests on 11 semiconductors with no atom heavier than tellurium, r²SCAN's split-off energies were typically 5% under the measured ones (in Carrier and Wei, arXiv:cond-mat/0403409), while its gaps are usually too narrow, and its spin splittings have had only one test against measurement (Sakano et al., arXiv:1205.3005)."}, "notes": ["The bands, and so the gap, were made self-consistent with spin–orbit coupling, with no atom moved.", "The crystal has an inversion, which with time reversal keeps every level twofold, so no band's spins are split.", "The remaining notes are on the crystal's structure and ground state.", "The gap of a halide in r²SCAN is typically 25 to 35% too narrow, by our tests."], "caution": "The crystal's structure or ground state is in some doubt; see the notes after the results.", "values": {"r²SCAN_gap_without_the_coupling_eV": 10.33, "r²SCAN_gap_with_the_coupling_eV": 10.31, "valence_top_at": "Γ", "conduction_bottom_at": "Γ", "valence_split_off_energy_eV": 0.064, "valence_spin_splitting_meV": 0, "valence_spin_splitting_coefficient_α_eV_Å": 0, "conduction_spin_splitting_meV": 0, "conduction_spin_splitting_coefficient_α_eV_Å": 0}, "measured": ["The measured band gap is 14.2 eV, at an unstated temperature, taken here to be of the form with space group Fm-3m (quoted by Jana and Śmiga, arXiv:2611.38481, 2026).", "A measured gap includes the effects of vibrations and of spin–orbit coupling, which usually narrow it, and an optical one is lower again by the exciton's binding. Where the gap is indirect, a value that isn't said to be direct or indirect may be the lowest direct gap.", "Measured: band gap 13.7 eV (single crystal, optical absorption).", "Measured: band gap 14.0 eV.", "Measured: band gap 13.6 eV (direct, at zone centre)."], "structure": {"cell": {"a": 3.99}, "sites": [["Li", "4a", 0, 0, 0], ["F", "4b", 0.5, 0.5, 0.5]], "relaxed_in": "r²SCAN", "starting_structure": "a measured one from the Crystallography Open Database"}, "ground_state": {"method": "r²SCAN", "program": "dft", "energy_above_hull_meV_per_atom": 0, "magnetic_order": "none"}, "notes_on_the_results": {"notes": ["Without the coupling, the valence edge at Γ is a threefold level. With it, the edge there is fourfold, counting spins, and a twofold level lies 64 meV lower, which is the split-off energy.", "Without the coupling, the conduction edge isn't a threefold level that lies clear of the other bands, so it gets no split-off energy.", "The remaining notes are on the crystal's structure and ground state.", "Learned potentials relaxed some other structures of this formula and put them higher, and DFT didn't calculate them, so one may still be lower."]}, "run_times": {"this_property": ["r²SCAN+SOC single point with band energies (2 atoms, 8×8×8 k-mesh, with a search for the band edges over many further k-points): 6 s on 4 vCPUs (AMD EPYC)."]}}